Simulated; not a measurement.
{"fragment": "O3", "formula": "O3", "covered_by": "O*, 6 in the cell, or 5.9 a nm²", "face": "Ru(0001)", "about": "Part of a network of reactions for the thermal atomic layer deposition of Ru on itself. The slab was cut from the crystal at rev-vdW-DF2's lattice (a = 2.711, c = 4.276 Å), and is 6.4 Å thick, with its lowest 50% of atoms held. In rev-vdW-DF2's tests of this slab with Cl, CO and an adatom, a finer k-mesh than the energies' moved an energy of adsorption by up to 0.01 eV (0.5%), a wider cell (where the site was the same) by 0.01 eV (0.6%), and more held layers by 0.07 eV (3.3%), where the percentages are of those energies' mean size.", "method": "Plane-wave PAW DFT in our DFT code. rev-vdW-DF2 made the structures and vibrations, from starts that learned potentials proposed, and r²SCAN+rVV10, optB88-vdW and RPBE are single points on those structures. optB88-vdW is close kin to rev-vdW-DF2, so their agreement shows little. RPBE has no dispersion, so it binds large fragments too weakly, to the slab and to each other. A star marks what is adsorbed. Energies are electronic, with no zero-point energy unless they say so. PET-MAD ran with D3 dispersion. The slab is Ru64, with its lowest 32 atoms held, in a cell of 1.02 nm² by 25 Å, with a dipole correction. Its k-mesh is 2×2 shifted for structures and 3×3 shifted for energies, which are extrapolated from a Gaussian smearing of 0.2 eV. Each energy had a search for lower electronic states. rev-vdW-DF2's also tested for a magnet, and the other methods have spin only where it found one. In a bond or a structure the slab's atoms are marked (s) and the layer's (l), and z is from the slab's highest atom under the layer alone. Atoms count as bonded within 1.22 times the sum of their covalent radii plus 0.1 Å, and hollows of different stacking aren't told apart. The layer's copies are spectators, and whatever the equation names is added to them. Every structure has that same count, which stay whole on the slab but are arranged anew, and its energy is taken against the layer alone, as its own search arranged it, which needn't be the lowest way. What is added can squeeze the spectators into the rest of a small cell, which can cost more than on a wide face at this coverage. Only a metal atom that is added, bare or in a complex, may bond to spectators, and not if one of its ligands is their like. Any other bond to one counts as another species, and so as another step. Whether such a layer would form, or last at a process's temperature, isn't tested here.", "the_layer_alone_in_rev-vdW-DF2": {"copies_by_their_bonds": {"O to 3 Ru": 6}}, "known_errors": ["Against 9 binding energies of H, O and small molecules on Ru, Rh and Ir, derived from measurements, the mean absolute error was 0.33 eV (29% of the mean size) in rev-vdW-DF2, 0.49 (43%) in r²SCAN+rVV10, 0.33 (29%) in optB88-vdW and 0.29 (25%) in RPBE. In rev-vdW-DF2, all of them were too strong. RPBE's error is mostly that of NH₃ and two alkanes, which it binds too weakly or not at all. In rev-vdW-DF2, 7 differences between them of over 0.2 eV (0.61 on average) were 25% off, and 100% had the right sign. So rev-vdW-DF2 missed our pass mark (0.2 eV and 25%, with differences under 50% off and 85% right in sign). Trends between faces are barely tested. No measured case had a halogen, a precursor or a large ligand, or was on Mo or a compound.", "That check is of clean faces. Among spectators only two values were checked, water's binding among O on Ru and CO's barrier to burning among O on Rh (with 0.44 of a layer, against the measured 0.5), and the mean absolute error was 0.18 eV (20% of the mean size) in rev-vdW-DF2, 0.33 (37%) in r²SCAN+rVV10, 0.18 (21%) in optB88-vdW and 0.27 (30%) in RPBE. These are too few for a pass.", "A lower arrangement may exist. A fragment that is no step's reactant has seldom had such a start.", "Of 161 random states and tops on covered faces, a search twice as long from another seed found one lower by over 0.1 eV for 29 (18%), by 1.12 eV at most, and only a higher one for 25. It found one for 1 of the 2 that had none.", "In 14 random cases with no spin in the narrower cells, VASP's r²SCAN+rVV10 gave the saddles' heights over their two ends within 0.008 eV of this program's on average (1.0% of their mean size), and 0.04 eV at worst."], "search": "The learned potential PET-MAD relaxed 56 starts, and then 32 changes to the lowest. The starts brought the free molecule down onto the layer or into a hole in it, so a lower form may lie behind a barrier. Some were set aside, as it broke up (48 starts). Another learned potential relaxed the lowest again. DFT relaxed 5 of the proposed structures.", "outcome": "No minimum was found in which it and the layer both stay whole, with no bond between them that would count as another species. In rev-vdW-DF2 the lowest of the starts that broke gave O2* + O*.", "run_times": ["a search for a fragment's layers with the learned potential PET-MAD (82 atoms): 707 s on 16 vCPUs (AMD EPYC).", "anneals by molecular dynamics, and relaxations with a learned potential, and not DFT (70 atoms): 83 s on one shared H100.", "relaxations with a learned potential, and not DFT, 2 runs (70 to 73 atoms): 1 to 3 s each on one shared H100.", "rev-vdW-DF2 relaxation of a slab in our DFT code, 13 runs (70 to 73 atoms): 28 to 538 s each on 16 vCPUs (AMD EPYC, Intel Xeon).", "rev-vdW-DF2 single point on a slab in our DFT code, with a search for lower electronic states, 5 runs (70 to 73 atoms): 16 to 456 s each on 16 vCPUs (AMD EPYC).", "a search for a fragment's poses with the learned potential PET-MAD (67 atoms): 125 s on 16 vCPUs (AMD EPYC).", "a search for a fragment's poses among spectators with the learned potential PET-MAD (73 atoms): 361 s on 16 vCPUs (AMD EPYC).", "r²SCAN+rVV10 single point on a slab in our DFT code, with a search for lower electronic states, 3 runs (70 to 73 atoms): 106 to 933 s each on 16 vCPUs (AMD EPYC, Intel Xeon).", "optB88-vdW single point on a slab in our DFT code, with a search for lower electronic states, 3 runs (70 to 73 atoms): 38 to 409 s each on 16 vCPUs (AMD EPYC, Intel Xeon).", "RPBE single point on a slab in our DFT code, with a search for lower electronic states, 3 runs (70 to 73 atoms): 28 to 258 s each on 16 vCPUs (AMD EPYC).", "rev-vdW-DF2 relaxation with a molecule's height held in our DFT code, with the learned potential PET-MAD choosing the steps, 2 runs (73 atoms): 77 to 125 s each on 16 vCPUs (AMD EPYC)."]}